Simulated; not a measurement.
{"formula": "CsCeFeSe3", "space_group": "Cmcm", "property": "band gap", "method": {"name": "HSE06, without phonons or spin–orbit coupling", "program": "dft", "known_error": "In our tests on 44 magnetic insulators of 3d metals, HSE06 missed the measured gap, mostly an edge of absorption, by 0.7 eV on average, and was usually too wide."}, "notes": ["The least direct gap is taken within one spin.", "HSE06 can open a false gap in a magnetic chalcogenide, pnictide or intermetallic compound of V, Cr, Fe, Co or Ni that is really a metal, or make a real gap far too wide: in one of our tests three times the measured one.", "Coordinates of k are in the reciprocal axes of the conventional cell.", "The remaining notes are on the crystal's structure and ground state.", "r²SCAN leaves the 4f electron of trivalent Ce at the Fermi level, which can make an insulator a metal. A partly filled 4f shell has several states in r²SCAN, and a calculation can end in one that is up to 0.1 eV per atom above the lowest.", "r²SCAN+rVV10 can give a metal moments that are too large, or that the real one lacks, and can choose the wrong order.", "r²SCAN puts the magnetic metals Cr, Fe and Co too low in energy beside many of their compounds, so this crystal's energy above the hull may be too high."], "caution": "The crystal's structure or ground state is in some doubt; see the notes after the results.", "values": {"band_gap_eV": 1.35, "gap_type": "indirect", "valence_top_at": "Γ", "conduction_bottom_at": "zone-boundary point k = (0.5, 0.5, 0)", "least_direct_gap_eV": 1.39, "least_direct_gap_at": "zone-boundary point k = (0.5, 0.5, 0)"}, "structure": {"cell": {"a": 4.241, "b": 15.867, "c": 11.066}, "sites": [["Cs", "4c", 0, 0.2592, 0.25], ["Ce", "4a", 0, 0, 0], ["Fe", "4c", 0, 0.5313, 0.25], ["Se", "4c", 0, 0.9429, 0.25], ["Se", "8f", 0, 0.3808, 0.5686]], "relaxed_in": "r²SCAN+rVV10", "starting_structure": "a calculated one from the Alexandria database"}, "ground_state": {"method": "r²SCAN+rVV10", "program": "dft", "energy_above_hull_meV_per_atom": 43, "band_gap_eV": 0.0, "magnetic_order": "ferrimagnetic", "kind_of_order_is_decided_in_this_method": false}, "notes_on_the_results": {"notes": ["Both edges belong to the minority spin.", "The structure was relaxed as a metal's, since r²SCAN+rVV10 leaves it no gap.", "The remaining notes are on the crystal's structure and ground state.", "The magnetic order is undecided, since the lowest states are too close to rank with confidence.", "The ground state's bands, in r²SCAN+rVV10, touch or overlap only slightly, and that functional can close a real gap."]}, "run_times": {"this_property": ["HSE06 single point with band energies (12 atoms, 60 k-points, bands at 7 k-points, spin-polarised): 82 min on 16 vCPUs (Intel Xeon)."]}}